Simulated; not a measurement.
{"formula": "Ba3Fe2PtO9", "space_group": "P-3m1", "property": "relaxed structure and formation energy", "method": {"name": "r²SCAN+U (U = 2.5 eV on Fe)", "program": "our DFT code", "known_error": "On oxides and halides with a U in our tests, it missed measured formation enthalpies by 0.03 eV per atom and volumes by 1% on average. Its competing phases and elements may have used any of our builds. Put on one zero, their energies agreed within 0.13 meV per atom in nine of ten, but about one magnetic run in fifty ended in another state."}, "notes": ["A learned potential took the relaxation's first steps, and DFT finished it. No distortion of lower symmetry was looked for, except any that an order of spins or orbitals brings, so the crystal may be unstable against one.", "The values with spin–orbit coupling rest on a further run, with no atom moved and the spins started along c. All the others leave it out. In our tests on six compounds, our DFT code and VASP differed by 0.01 eV per atom on average in the coupling's effect on the formation energy.", "The hull is built from a list of measured and predicted phases of these elements, in the same method. Most of those were relaxed by a learned potential and then loosely by DFT, which in a few left the potential's cell as it was.", "The energies of the metals with a U, and of O₂, F₂ and Cl₂, each have a shift that is fitted to measured formation enthalpies.", "The states at the Fermi level are averaged over about 0.1 eV.", "A label such as Ba1 counts that element's sites, in the structure's order.", "The formation energy is relative to bcc Ba, Fe's fitted energy, fcc Pt and O₂'s fitted energy.", "A non-collinear magnetic order, of which none was calculated, may be lower.", "The magnetic orders were compared without spin–orbit coupling, which is strong on Pt, and can change which is lowest.", "r²SCAN+U can choose the wrong magnetic order, or give one to a crystal that really has none."], "caution": "Some of these results are doubtful; see the notes after them.", "structure": {"cell": {"a": 5.698, "c": 7.019}, "sites": [["Ba", "1a", 0, 0, 0], ["Ba", "2d", "1/3", "2/3", 0.3336], ["Fe", "2d", "1/3", "2/3", 0.8547], ["Pt", "1b", 0, 0, 0.5], ["O", "3e", 0.5, 0, 0], ["O", "6i", 0.1632, 0.8368, 0.6623]], "relaxed_in": "r²SCAN+U (U = 2.5 eV on Fe)", "before_relaxation": {"source": "a calculated one from the Alexandria database", "space_group": "P-3m1", "cell": {"a": 5.761, "c": 7.089}, "sites": [["Ba", "1a", 0, 0, 0], ["Ba", "2d", "1/3", "2/3", 0.3309], ["Fe", "2d", "1/3", "2/3", 0.8465], ["Pt", "1b", 0, 0, 0.5], ["O", "3e", 0.5, 0, 0], ["O", "6i", 0.1648, 0.8352, 0.6638]]}}, "values": {"formation_energy_eV_per_atom": -2.06, "energy_above_hull_meV_per_atom": 21, "band_gap_eV": 0.0, "states_at_fermi_level_per_eV_per_atom": 0.27, "unenhanced_sommerfeld_coefficient_mJ_per_K2_per_mol_of_atoms": 0.64, "density_g_per_cm3": 7.26, "volume_Å3_per_atom": 13.16, "magnetic_order": "antiferromagnetic", "kind_of_order_is_decided_in_this_method": true, "net_moment_μB_per_formula_unit": 0.0, "formation_energy_with_spin_orbit_eV_per_atom": -2.072, "band_gap_with_spin_orbit_eV": 0.0, "states_at_fermi_level_with_spin_orbit_per_eV_per_atom": 0.23, "dimensions_of_bonding": 3, "is_polar": false, "nearest_neighbours_Å": {"Fe–O": 1.94, "Pt–O": 1.97, "Ba–O": 2.85}, "neighbours": {"Ba1": "12 O (6 at 2.85 and 6 at 2.87 Å) [BaO₁₂ cuboctahedron]", "Ba2": "12 O (9 at 2.85 and 3 at 2.86 Å) [BaO₁₂ cuboctahedron]", "Fe": "6 O (3 at 1.94 and 3 at 2.16 Å) [FeO₆ octahedron, uneven bonds, angles 85 to 95°]", "Pt": "6 O at 1.97 Å [PtO₆ octahedron]", "O1": "2 Fe at 1.94 Å (180° apart) and 4 Ba (2 at 2.85 and 2 at 2.86 Å)", "O2": "1 Pt at 1.97 Å, 1 Fe at 2.16 Å (Pt–O–Fe 176°) and 4 Ba (3 at 2.85 and 1 at 2.87 Å)"}, "shortest_distances_of_other_pairs_Å": {"Ba–Fe": 3.36, "Ba–Pt": 3.49, "Fe–Fe": 3.87}, "lowest_mixture_of_other_formulas": [{"formula": "BaFeO3", "space_group": "R3m", "share_of_atoms": 0.667, "formation_energy_eV_per_atom": -2.208}, {"formula": "BaPtO3", "space_group": "P6_3cm", "share_of_atoms": 0.333, "formation_energy_eV_per_atom": -1.827, "structure_is_by_analogy": true}], "energy_above_that_mixture_meV_per_atom": 21}, "notes_on_the_results": {"notes": ["Through its 12 O, Ba1 shares faces with 6 Ba, 6 Fe and 2 Pt, and corners with 12 Ba. Through its 12 O, Ba2 shares faces with 6 Ba, 5 Fe and 3 Pt, and corners with 12 Ba. Through its 6 O, Fe shares faces with 8 Ba, and corners with 3 Fe (Fe–O–Fe 180°) and 3 Pt. Through its 6 O, Pt shares faces with 8 Ba, and corners with 6 Fe.", "Another structure of this formula, one built by analogy with a form of Ba₃Fe₂TiO₉, in space group P6_3mc, lies 20 meV per atom below the crystal. That structure has a formation energy of −2.080 eV per atom and 13.2 Å³ per atom, and is listed with 30 atoms in its primitive cell. On its own mesh of k-points, that structure's gap is 0.3 eV in r²SCAN+U (a full calculation may find another magnetic order, and a gap that differs by about 1 eV).", "Against the structure on which the magnetic orders were first compared, the lowest one's relaxation shifts atoms by up to 0.09 Å.", "Occupations of the d shells' natural orbitals, out of 1 for each spin, with U = 2.5 eV on Fe: Fe, majority 1.00 × 3, 0.98 × 2 and minority 0.26 × 2, 0.13 × 3.", "The electrons with a U may settle in several states, and this is the lowest that a search found in this cell.", "Its Fermi level lies about 0.3 eV below a gap of about 1.9 eV, with 4 holes between them for every 30 atoms.", "The crystal comes out as a metal with its U, which suits insulators: a U favours moments, and an order of charges or orbitals that would open a gap can be missed."]}, "run_times": {"relaxation_and_ground_state": ["The learned potential PET-OMat, first guess at the structure, which DFT may not use (15 atoms): 12 s on 4 vCPUs (AMD EPYC).", "Our DFT code, r²SCAN+U single point, 10 runs: from 13 s (15 atoms, 144 k-points, light settings) to 25 s (30 atoms, 36 k-points, spin-polarised, light settings) on 4 vCPUs (AMD EPYC), summing to 3.2 min.", "Our DFT code, r²SCAN+U single point, 17 runs (spin-polarised): from 10 s (30 atoms, 50 k-points, light settings) to 29 s (30 atoms, 243 k-points) on 16 vCPUs, summing to 4.6 min.", "Our DFT code, r²SCAN+U search for the lowest filling of the orbitals, 2 runs (spin-polarised, light settings): 13 s (30 atoms, 9 k-points) and 38 s (15 atoms, 18 k-points) on 4 vCPUs (AMD EPYC).", "Our DFT code, r²SCAN+U relaxation, 4 runs (spin-polarised): from 22 s (15 atoms, 243 k-points, 6 steps) to 41 s (30 atoms, 144 k-points, 7 steps) on 16 vCPUs, summing to 2.3 min.", "Our DFT code, r²SCAN+U single point with band energies (30 atoms, 243 k-points, bands at 69 k-points, spin-polarised): 48 s on 16 vCPUs (AMD EPYC).", "Our DFT code, r²SCAN+U single point with density of states (30 atoms, 50 k-points, 400-point k-mesh for the density of states, spin-polarised): 37 s on 16 vCPUs (AMD EPYC).", "Our DFT code, r²SCAN+U+SOC single point with density of states (30 atoms, 50 k-points, 400-point k-mesh for the density of states): 9.1 min on 16 vCPUs (AMD EPYC).", "Together these used 5.0 vCPU-hours."]}}